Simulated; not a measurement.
{"formula": "TlGeF3", "space_group": "P2_1/m", "property": "Bader charges", "method": {"name": "r²SCAN+rVV10, with Bader's analysis of the density", "program": "our DFT code", "known_error": "In our tests on over 100 crystals, our DFT code's and VASP's mean charges of an element differed by 0.01 e in the median, and by about 0.3 e at most, in perchlorates, where our DFT code's match a calculation with all the electrons."}, "notes": ["A Bader charge is not an oxidation state: in a salt it's usually smaller, and in an alloy it also counts how the atoms share the space.", "Our own script averages the atoms' charges, and gives any maximum of the density on a bond between two like atoms of a non-metal or metalloid to those atoms.", "The values leave out spin–orbit coupling.", "The remaining notes are on the crystal's structure and ground state.", "Without spin–orbit coupling, the gap in r²SCAN+rVV10 of a halide of Tl or Pb is typically about 10% too narrow."], "values": {"mean_charges_e": {"Tl": 0.88, "Ge": 1.45, "F": -0.78}, "mean_basin_volumes_Å3": {"Tl": 28.3, "Ge": 18.3, "F": 15.4}}, "structure": {"cell": {"a": 4.748, "b": 5.782, "c": 7.025, "beta": 105.87}, "sites": [["Tl", "2e", 0.1557, 0.25, 0.2983], ["Ge", "2e", 0.4365, 0.25, 0.8537], ["F", "2e", 0.8064, 0.25, 0.8188], ["F", "4f", 0.3163, 0.0258, 0.6623]], "relaxed_in": "r²SCAN+rVV10", "starting_structure": "a calculated one from the Alexandria database"}, "ground_state": {"method": "r²SCAN+rVV10", "program": "our DFT code", "energy_above_hull_meV_per_atom": 75, "magnetic_order": "none"}, "run_times": {"this_property": ["Our DFT code, r²SCAN+rVV10 single point with Bader charges (10 atoms, 216 k-points): 9 s on 16 vCPUs (Intel Xeon)."]}}